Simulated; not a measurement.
{"formula": "CrNb3S6", "space_group": "P6_322", "property": "vacancy", "of": {"defect": "Nb vacancy", "site": ["Nb", "4f", "1/3", "2/3", 0.5036], "ends_as": "Cr on Nb's site, 4.5 Å from a vacancy of Cr", "charge": 0}, "method": {"name": "r²SCAN supercell, relaxed in a fixed cell", "program": "dft", "known_error": "In 25 pure metals the vacancy's energy was 0.3 eV from the measured one on average and up to 1.1 eV off; no alloy or metallic compound was checked, and of magnetic compounds only two oxides, whose O vacancies were 0.3 and 0.9 eV too high."}, "notes": ["It is in a ferromagnetic supercell of 60 atoms that repeats every 10.0 Å.", "In the compound the chemical potential of Nb is at most its element's, and wherever it is lower, the vacancy costs less by as much.", "An element's sites are numbered in the order in which the structure lists them.", "The remaining notes are on the crystal's structure and ground state.", "Without a U, r²SCAN can turn an insulating sulfide or selenide with moments into a metal, as r²SCAN did GaV₄S₈ in our tests, though most such metals had no gap in HSE06 either.", "r²SCAN can give a metal moments that are too large, or that the real one lacks, and can choose the wrong order."], "values": {"formation_energy_with_its_atom_put_in_its_element_eV": 3.8, "the_same_with_no_atom_moved_eV": 5.3, "element_as": "bcc Nb (space group Im-3m)", "change_of_net_moment_muB": null}, "structure": {"cell": {"a": 5.786, "c": 12.206}, "sites": [["Cr", "2c", "1/3", "2/3", 0.25], ["Nb", "2a", 0, 0, 0], ["Nb", "4f", "1/3", "2/3", 0.5036], ["S", "12i", 0.0035, 0.3349, 0.1288]], "relaxed_in": "r²SCAN", "starting_structure": "a calculated one from the Materials Project"}, "ground_state": {"method": "r²SCAN", "program": "dft", "energy_above_hull_meV_per_atom": 0, "magnetic_order": "ferromagnetic"}, "notes_on_the_results": {"notes": ["Of the sites that DFT relaxed, the cheapest is Nb2.", "Relaxing moves the nearest atoms: 6 S by 0.10 Å inwards on average. One Cr atom moves into the empty site and leaves its own, so the defect is an antisite, 4.5 Å from a vacancy of Cr. The distances that shorten by 0.4 Å or more, to under 3.6 Å, are 1 Cr–S from 5.32 to 2.39 Å, 1 Cr–S from 5.02 to 2.40 Å, 1 Cr–S from 4.15 to 2.41 Å, 1 Cr–S from 6.88 to 2.41 Å, 1 Cr–S from 6.01 to 2.41 Å, 2 Cr–Nb from 4.52 to 3.34 Å and 4 more, which may include new bonds.", "A state with another net moment lies within 0.01 eV of this one, so its moment is unsure. The defect shifts the Fermi level of so small a cell, so the energy can lie 0.5 eV above a lone defect's.", "A learned potential (PET-OMat) gave DFT its first guesses, and found no other low minimum by pushing the atoms around this vacancy. The potential also relaxed nearby atoms of other elements into the empty site. Only its lowest result was a further starting structure for DFT, with one Cr moved in from 4.5 Å away, though the nearest Cr lies at 3.1 Å. That led to the lowest form. No run began with a new bond between the anions around the site that the Cr left, which might lower the form with the moved Cr. A form with the site still empty could persist behind a barrier, which wasn't calculated. Such a starting structure might lower another site too. Such a search can miss a still lower form. Also relaxed: Nb1, 0.78 eV higher (its largest move is S's 0.08 Å); Nb2 from its first guess, 1.16 eV higher (its largest move is Cr's 0.15 Å). Part of that comparison is only on the relaxation's coarser k-points."]}, "run_times": {"this_property": ["The learned potential PET-OMat, relaxations of a supercell with a vacancy (59 atoms, 2 defect positions): 33 s on 16 vCPUs (AMD EPYC).", "r²SCAN relaxation in a fixed cell, 2 runs (59 atoms, 3×3×3 k-mesh, spin-polarised, 5 steps): 81 to 86 s each on 16 vCPUs.", "r²SCAN single point, 3 runs (spin-polarised): from 25 s (20 atoms, 540 k-points) to 49 s (59 atoms, 3×3×3 k-mesh) on 16 vCPUs (AMD EPYC), summing to 1.9 min.", "r²SCAN single point (20 atoms, 81 k-points, spin-polarised): 34 s on 4 vCPUs (AMD EPYC).", "r²SCAN relaxation in a fixed cell, 3 runs (3×3×3 k-mesh, spin-polarised): from 3.6 min to 4.8 min (both of those: 59 atoms, 5 steps) on 16 vCPUs (Intel Xeon), summing to 12 min.", "r²SCAN single point, 3 runs (59 atoms, spin-polarised): from 1.9 min (3×3×3 k-mesh) to 10 min (180 k-points) on 16 vCPUs (Intel Xeon), summing to 14 min.", "r²SCAN single point (59 atoms, 180 k-points, spin-polarised): 4.2 min on 32 vCPUs (Intel Xeon).", "Together these used 11 vCPU-hours.", "Its runs, timed or not, include those on the perfect crystal, but not any shared ones behind its element's energy.", "Besides those, the learned potential PET-OMat, relaxations with an atom of another element moved into the empty site: 6 min on 16 vCPUs (AMD EPYC), for 64 vacancies at once."]}}